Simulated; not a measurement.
{"formula": "Zr(HPO3)2", "space_group": "P-3m1", "property": "phonon spectrum", "method": {"name": "harmonic phonons by finite displacements in r²SCAN+rVV10", "program": "Our DFT code for the forces and phonopy 4.13 for the interpolation, with our own scripts for the force constants and sums", "known_error": "In our tests of r²SCAN, 11 of 136 crystals with a measured structure had an imaginary mode, and in 7 crystals whose lowest mode was at 20i to 73i cm⁻¹, VASP's lay within 9 cm⁻¹ of it."}, "notes": ["The force constants are from frozen waves at 6 distinct wavevectors, on a superlattice that is at least 10 Å across.", "The LO–TO splitting is from Born charges and ε∞ found by perturbation theory in our DFT code with r²SCAN.", "The optical frequencies at Γ are without the shift of the longitudinal modes.", "The zone's boundary is listed only where a wave doubles the cell.", "The dispersion's lines are in the reciprocal axes of the conventional cell, and run from Γ up to the wave that doubles the primitive cell. A point with * is interpolated, which is least sure for the lowest branches, and can make a real mode imaginary. At ζ = 0 the longitudinal modes have their shift for that direction.", "A negative frequency is an imaginary one.", "The remaining notes are on the crystal's structure and ground state.", "The gap in r²SCAN+rVV10 is typically 20 to 30% too narrow, by our tests."], "caution": "Some of these results are doubtful; see the notes after them.", "values": {"has_imaginary_modes": true, "most_imaginary_frequency_cm-1": -32, "most_imaginary_at": "Γ", "highest_frequency_cm-1": 2531, "optical_frequencies_at_gamma_cm-1": [-32, 44, 44, 162, 208, 208, 278, 295, 295, 298, 298, 309, 460, 460, 470, 470, 518, 545, 1012, 1012, 1016, 1016, 1058, 1069, 1069, 1075, 1075, 1126, 2526, 2529], "highest_longitudinal_frequency_at_gamma_cm-1": 2531, "frequencies_at_zone_boundary_cm-1": {"L": [42, 58, 73, 110, 132, 169, 204, 208, 221, 228, 267, 307, 308, 329, 331, 448, 460, 463, 470, 545, 559, 1013, 1020, 1021, 1037, 1063, 1065, 1077, 1080, 1082, 1229, 2527, 2528], "A": [46, 58, 58, 59, 63, 63, 153, 203, 203, 267, 286, 286, 302, 302, 381, 460, 460, 467, 467, 545, 570, 1016, 1016, 1016, 1016, 1068, 1068, 1075, 1075, 1103, 1138, 2530, 2531], "M": [46, 49, 82, 128, 133, 159, 203, 213, 219, 223, 250, 293, 317, 335, 341, 442, 476, 478, 481, 523, 538, 1015, 1016, 1018, 1034, 1067, 1071, 1074, 1076, 1092, 1264, 2527, 2528]}, "dispersion_cm-1": {"(ζ, 0, 0)": {"ζ = 0": [-32, 0, 0, 0, 44, 44, 162, 208, 221, 278, 295, 295, 298, 309, 402, 460, 461, 470, 470, 518, 545, 1012, 1012, 1016, 1036, 1058, 1069, 1075, 1075, 1126, 1250, 2526, 2529], "ζ = 1/4*": [27, 30, 70, 87, 98, 124, 180, 210, 213, 257, 271, 295, 307, 313, 378, 447, 458, 476, 487, 519, 543, 1010, 1015, 1019, 1035, 1064, 1071, 1073, 1074, 1109, 1259, 2526, 2529], "ζ = 1/2": [46, 49, 82, 128, 133, 159, 203, 213, 219, 223, 250, 293, 317, 335, 341, 442, 476, 478, 481, 523, 538, 1015, 1016, 1018, 1034, 1067, 1071, 1074, 1076, 1092, 1264, 2527, 2528]}, "(ζ, ζ, 0)": {"ζ = 0": [-32, 0, 0, 0, 44, 44, 162, 208, 221, 278, 295, 295, 298, 309, 402, 460, 461, 470, 470, 518, 545, 1012, 1012, 1016, 1036, 1058, 1069, 1075, 1075, 1126, 1250, 2526, 2529], "ζ = 1/3*": [39, 108, 108, 120, 146, 146, 204, 206, 206, 253, 253, 280, 316, 316, 344, 440, 470, 486, 486, 530, 530, 1013, 1022, 1022, 1027, 1063, 1063, 1070, 1095, 1095, 1257, 2527, 2527], "ζ = 1/2": [46, 49, 82, 128, 133, 159, 203, 213, 219, 223, 250, 293, 317, 335, 341, 442, 476, 478, 481, 523, 538, 1015, 1016, 1018, 1034, 1067, 1071, 1074, 1076, 1092, 1264, 2527, 2528]}, "(0, 0, ζ)": {"ζ = 0": [-32, 0, 0, 0, 44, 44, 162, 208, 208, 278, 295, 295, 298, 298, 372, 460, 460, 470, 470, 545, 559, 1012, 1012, 1016, 1016, 1069, 1069, 1075, 1075, 1123, 1126, 2529, 2531], "ζ = 1/4": [21, 34, 34, 41, 58, 58, 158, 206, 206, 273, 289, 289, 301, 301, 376, 459, 459, 468, 468, 545, 565, 1014, 1014, 1017, 1017, 1069, 1069, 1075, 1075, 1110, 1135, 2529, 2531], "ζ = 1/2": [46, 58, 58, 59, 63, 63, 153, 203, 203, 267, 286, 286, 302, 302, 381, 460, 460, 467, 467, 545, 570, 1016, 1016, 1016, 1016, 1068, 1068, 1075, 1075, 1103, 1138, 2530, 2531]}}, "density_of_states": {"bin_width_cm-1": 200, "percent_of_modes": [21, 24, 18, 0, 0, 28, 3, 0, 0, 0, 0, 0, 6], "percent_imaginary": 0.1}, "mean_frequency_cm-1": null, "zero_point_energy_meV_per_atom": null, "vibrational_entropy_J_per_K_mol_atoms": null, "isochoric_heat_capacity_J_per_K_mol_atoms": null}, "structure": {"cell": {"a": 5.466, "c": 5.241}, "sites": [["Zr", "1a", 0, 0, 0], ["H", "2d", "1/3", "2/3", 0.4232], ["P", "2d", "1/3", "2/3", 0.6895], ["O", "6i", 0.1796, 0.8204, 0.7746]], "relaxed_in": "r²SCAN+rVV10", "starting_structure": "a measured one from the Crystallography Open Database"}, "ground_state": {"method": "r²SCAN+rVV10", "program": "our DFT code", "energy_above_hull_meV_per_atom": 0, "magnetic_order": "none"}, "notes_on_the_results": {"notes": ["There are imaginary modes at 1 of the 6 wavevectors that were calculated. The lowest calculated mode is 32i cm⁻¹ at Γ. It has 100% of its kinetic energy on O, and moves the atoms mostly perpendicular to c. O moves furthest. So the crystal would distort at 0 K, unless zero-point motion prevents it. Heat can make such a structure stable, which harmonic phonons can't show.", "The sums over the modes don't count as values, since they need every mode to be real. With every imaginary mode taken as a real one of the same size, the sums over the zone give a mean frequency of 656 cm⁻¹, a zero-point energy of 121.9 meV per atom, and at 298 K an entropy of 16.4 and a heat capacity of 14.5 J/(K·mol of atoms). The lowest gap in the spectrum runs from 402 to 440 cm⁻¹.", "The remaining notes are on the crystal's structure and ground state.", "Its cell's c ends 6% shorter than in the measured structure from which it began. The calculation leaves out thermal and zero-point expansion."]}, "run_times": {"this_property": ["Our DFT code, r²SCAN+rVV10 single point (11 atoms, 144 k-points): 8 s on 4 vCPUs (AMD EPYC).", "Our DFT code, r²SCAN+rVV10 single point, 52 runs: from 5 s (11 atoms, 144 k-points) to 36 s (44 atoms, 36 k-points) on 16 vCPUs (AMD EPYC), summing to 13 min.", "Our DFT code, r²SCAN DFPT permittivity and Born charges with their ground state (11 atoms, 5×5×5 k-mesh, further k-points of its own for the field's response): 6 s on 16 vCPUs (AMD EPYC).", "phonopy, phonon spectrum and thermal properties from given force constants (11 atoms): 11 s on 4 vCPUs (Intel Xeon).", "phonopy, phonon density of states from given force constants (11 atoms): 4 s on 4 vCPUs (Intel Xeon).", "phonopy, phonon dispersion from given force constants (11 atoms): 1 s on 4 vCPUs (Intel Xeon).", "Together these used 3.4 vCPU-hours."]}}